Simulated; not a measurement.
{"formula": "Tl6RuO6", "space_group": "R-3", "property": "plasma frequency and Fermi velocity", "method": {"name": "r²SCAN", "program": "The DFT code and BoltzTraP2 26.3.1", "known_error": "In our tests on 28 metals, its plasma frequencies missed the measured ones by 13% in the median and were mostly too high, most of all in the magnets Fe and FeSn, at 1.7 and 2.6 times the measured."}, "notes": ["BoltzTraP2 interpolated the bands from 1156 irreducible k-points. The sums over the Fermi surface are at 300 K, without spin–orbit coupling. The plasma frequency is Drude's, unscreened. All electrons are taken to have one mean free path λ, which isn't calculated. Correlations that make electrons heavier are left out.", "These are the figures of the magnetic order that is given, and can change much with that order.", "The remaining notes are on the crystal's structure and ground state.", "Without a U, r²SCAN can turn an insulating oxide or halide with moments into a metal.", "The magnetic orders were compared without spin–orbit coupling, which is strong on Ru, and can change which is lowest.", "r²SCAN can give a metal moments that are too large, or that the real one lacks, and can choose the wrong order."], "caution": "Some of these results are doubtful; see the notes after them.", "structure": {"cell": {"a": 9.461, "c": 9.144}, "sites": [["Tl", "18f", 0.1836, 0.2375, 0.6713], ["Ru", "3a", 0, 0, 0], ["O", "18f", -0.0123, 0.1625, 0.8783]], "relaxed_in": "r²SCAN", "starting_structure": "a calculated one from the Open Quantum Materials Database"}, "values": {"plasma_frequency_eV": 1.32, "rms_fermi_velocity_1e5_m_per_s": 2.68, "resistivity_times_mean_free_path_1e-16_ohm_m2": 77.7, "lowest_plasma_frequency_eV": 1.32, "highest_plasma_frequency_eV": 1.34, "resistivity_times_mean_free_path_along_best_axis_1e-16_ohm_m2": 77.7, "resistivity_times_mean_free_path_along_worst_axis_1e-16_ohm_m2": 77.8, "spin_polarisation_of_current_percent": 100}, "ground_state": {"method": "r²SCAN", "program": "dft", "energy_above_hull_meV_per_atom": 0, "magnetic_order": "ferromagnetic"}, "notes_on_the_results": {"notes": ["The plasma frequency is 1.32 eV in the ab plane and 1.34 along c, with a root mean square of 1.32.", "The resistivity times λ is 77.7 × 10⁻¹⁶ Ω m² in the ab plane and 77.8 along c, with a harmonic mean of 77.7.", "The mean plasma frequency is 1.32 eV for the majority spin and 0.00 eV for the minority spin, which add in squares. In these sums the two spins have 0.17 and 0.00 states per eV and atom. With one relaxation time, the current's spin polarisation is 100%, in favour of the majority spin.", "In this method it has few carriers, whose number rests on a slight overlap of the bands, so these figures are only rough.", "The remaining notes are on the crystal's structure and ground state.", "The crystal's relaxation moved far from the starting structure.", "The Ru ions lie on a symmetry axis and, by a rough count from the net moment, may have their d level partly filled. Uniform strains that split it led to no clearly lower state, but no run started from a Jahn–Teller distortion that alternates from ion to ion. So r²SCAN could have missed a gap that needs such a distortion, or an order of the orbitals or charges."]}, "run_times": {"this_property": ["r²SCAN single point with band energies, 8 runs (13 atoms, 432 k-points, spin-polarised): from 19 s (bands at 320 k-points) to 86 s (bands at 426 k-points) on 16 vCPUs, summing to 6.4 min.", "BoltzTraP2, band interpolation and Boltzmann transport, 4 runs (13 atoms): from 2 s (4 bands, 56 irreducible k-points) to 7 s (5 bands, 1,156 irreducible k-points) on 4 vCPUs (AMD EPYC), summing to 16 s.", "Together these used 1.7 vCPU-hours."]}}